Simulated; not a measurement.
{"material": "amorphous Si₅₄B₃₆Zn₁₀ oxide", "nominal_atomic_percent": {"B": 13.24, "O": 63.24, "Si": 19.85, "Zn": 3.68}, "how_its_cells_were_made": "The learned potential PET-MAD-S 1.6 cooled 6 melts of about 101 atoms (starting temperature 4100 to 4500 K) at 110 to 120 K/ps, with its pressure corrected to DFT's, to 45% of their starting temperature, and then to 300 K in a few ps. VASP, in r²SCAN+rVV10 without spin, then relaxed each glass's atoms and volume at 0 K. Springs kept the hot anions from pairing. So fast a quench leaves more disorder than a real glass has, and the composition may really crystallise or unmix.", "cell": "Number 6 of 6. One cell's values scatter about the glass's.", "atoms_in_the_cell": {"B": 14, "O": 64, "Si": 20, "Zn": 3}, "structure": {"method": "A learned potential's quench, last relaxed in r²SCAN+rVV10 by our DFT code.", "cubic_cell_side_angstrom": 11.63, "positions_angstrom": {"B": [[0.8, 0.35, 11.21], [1.56, 8.61, 4.36], [10.52, 1.27, 4.02], [10.0, 0.92, 10.97], [4.5, 7.11, 6.56], [10.16, 5.1, 8.51], [2.56, 8.19, 10.85], [1.23, 1.0, 4.61], [8.92, 9.28, 2.0], [4.85, 6.6, 1.76], [10.33, 7.95, 0.39], [4.68, 9.55, 6.52], [2.06, 5.72, 10.64], [1.07, 5.65, 8.37]], "O": [[1.89, 4.5, 11.2], [2.37, 6.84, 11.47], [10.81, 10.15, 8.84], [9.2, 5.33, 9.45], [4.19, 8.35, 6.98], [1.23, 8.2, 3.12], [9.83, 4.56, 7.3], [11.43, 5.44, 8.85], [3.2, 3.87, 1.78], [11.39, 5.74, 4.97], [6.82, 7.55, 8.48], [2.1, 9.84, 4.65], [9.45, 11.3, 10.83], [5.33, 5.38, 1.42], [5.61, 2.81, 1.86], [11.53, 1.2, 4.94], [5.98, 9.61, 6.17], [1.66, 1.13, 3.32], [10.33, 4.14, 0.67], [2.1, 0.64, 5.58], [7.77, 9.76, 1.47], [9.24, 1.29, 4.48], [1.41, 10.31, 7.24], [8.39, 9.24, 9.66], [4.88, 6.13, 7.44], [4.47, 6.82, 5.22], [10.99, 6.73, 0.39], [2.06, 5.84, 9.29], [6.47, 10.46, 3.71], [9.52, 8.19, 1.43], [1.86, 8.51, 9.81], [7.87, 4.29, 11.44], [2.32, 5.42, 4.59], [10.05, 5.73, 2.72], [8.37, 9.7, 5.47], [5.95, 8.92, 10.64], [11.32, 1.13, 10.84], [5.31, 10.31, 1.26], [8.91, 4.95, 4.89], [9.46, 9.8, 3.13], [8.3, 2.91, 1.91], [7.34, 5.42, 6.9], [6.89, 2.26, 4.02], [4.69, 4.51, 3.8], [9.45, 7.53, 4.53], [3.91, 10.66, 6.44], [7.71, 6.93, 10.85], [1.46, 7.75, 5.47], [7.0, 0.62, 1.88], [5.36, 7.71, 1.25], [0.87, 5.22, 1.81], [3.77, 6.66, 2.7], [7.17, 0.38, 5.8], [8.05, 2.88, 6.28], [10.96, 9.62, 5.28], [0.96, 2.65, 1.28], [9.16, 1.98, 11.22], [10.58, 8.84, 11.04], [3.46, 8.94, 11.58], [0.86, 0.09, 0.97], [1.4, 5.69, 7.06], [1.71, 11.57, 10.38], [6.52, 5.12, 9.36], [10.78, 1.31, 2.68]], "Si": [[0.66, 1.25, 2.05], [4.73, 4.08, 2.22], [10.89, 5.46, 1.4], [6.98, 10.48, 5.26], [5.02, 9.01, 0.33], [8.51, 4.44, 6.37], [1.76, 4.0, 1.1], [7.21, 8.19, 9.93], [2.35, 10.72, 6.0], [7.86, 1.71, 5.19], [3.81, 5.82, 4.16], [9.81, 9.9, 10.07], [7.83, 5.4, 10.3], [6.38, 6.04, 8.03], [1.2, 6.17, 5.53], [6.62, 10.71, 2.12], [8.95, 3.29, 0.48], [6.98, 2.13, 2.42], [9.96, 6.03, 4.29], [9.62, 9.15, 4.61]], "Zn": [[1.9, 7.11, 1.83], [1.43, 10.22, 9.16], [11.13, 9.99, 7.04]]}}, "density": {"method": "The volume that VASP's r²SCAN+rVV10 gave after the learned potential's quench.", "known_error": "It was 4% from the measured density (root mean square) in 45 oxide glasses and dense films.", "caution": "Some of these results are doubtful; see the notes after them.", "g_per_cm3": 2.04, "notes_on_the_results": {"caution": ["In this cell, 12% of the volume lies over 2.2 Å from any atom, where another cell of this glass has 4%. Such holes can put the density, the conductivity and the dielectric constants far under a dense film's."]}}, "thermal_conductivity": {"method": "Calculated by the harmonic theory of Allen and Feldman, in r²SCAN+rVV10 without spin, by our plane-wave PAW DFT code. That relaxed the cell's atoms again at its volume, to 0.003 eV/Å, and found its force constants by perturbation theory, at 500 eV and Γ. They were interpolated to 4×4×4 wavevectors, with the long-ranged forces of the Born charges. A mode's diffusivity sums its couplings to the others by the heat flux, and we gave that sum's delta function a Gaussian's standard deviation of 1.6 meV, which is four spacings of the lower half of the modes. The modes have Bose–Einstein statistics, and the structure is frozen at every temperature. Anharmonicity, the long free paths of sound waves, any electrons' heat and a film's interfaces are left out.", "known_error": "It usually reads low, and it failed its check on films. For about 55 bulk oxide glasses at room temperature, it gave a median 0.8 of the measured value, and 0.65 to 1.1 for eight in ten. About a quarter of those were measured as diffusivities, which we multiplied by our own heat capacities. For 19 oxide and nitride films the median was 0.8 too, but that range was 0.5 to 1.6, and it predicted the changes between one laboratory's films no better than assuming none. In–Zn and In–Ga–Zn oxides read 0.45 to 0.75, and no oxide of Hf or Zr could be checked. Other temperatures are nearly unchecked, and the cold values can be much lower still, as Si₃N₄'s was at 100 K.", "at_300_k_w_per_m_k": 0.603, "along_x_y_and_z_at_300_k_w_per_m_k": [0.559, 0.659, 0.591], "by_temperature_w_per_m_k": {"100 K": 0.321, "150 K": 0.425, "200 K": 0.501, "250 K": 0.558, "300 K": 0.603, "400 K": 0.668, "500 K": 0.712, "600 K": 0.742}}, "dielectric_response": {"method": "Perturbation theory in r²SCAN+rVV10 by our DFT code, on a shifted 2×2×2 mesh, with the ions' part from the harmonic modes at Γ. One soft mode can dominate that part in a cell.", "known_error": "These weren't themselves checked against measurements. In 356 oxide cells both constants were a median 2% above those of a method in VASP, whose static constant erred by about 25% against measured oxides. That one was 1.6 to 1.8 times too high for five of nine films with much La or Zr, and only 0.4 to 0.6 of the four highest measured constants, those of Nb₂O₅, SrTa₂O₆, LaLuO₃ and a bismuth borate.", "electronic_dielectric_constant": 2.06, "static_dielectric_constant": 3.76, "mean_born_charges_e": {"B": 2.15, "O": -1.56, "Si": 3.2, "Zn": 1.88}}, "run_times": ["r²SCAN+rVV10 relaxation, perturbation theory with a field and Allen–Feldman sums in our DFT code (101 atoms): 880 s on 16 vCPUs (AMD EPYC)."]}